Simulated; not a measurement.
{"formula": "Dy2O3", "space_group": "Ia-3", "property": "point defect", "of": {"defect": "Ca on Dy's site", "site": ["Dy", "8a", 0, 0, 0]}, "method": {"name": "r²SCAN supercell at one k-point, searched from several starting structures in PBEsol, corrected for its size, and set against HSE06's band edges, with the energies of the states that are stable or nearly so from a larger supercell of 160 atoms", "program": "VASP 6.6.1, with our DFT code for the band edges and the permittivity, and pydefect 0.10.1 for the correction", "known_error": "Twenty-four acceptors' levels were 0.26 eV from measured ones on average, and mostly too deep, and localised holes were up to 0.8 eV too deep; formation energies were 0.5 eV off for Schottky and Frenkel pairs, nearly all in halides, and a like calculation of neutral oxygen vacancies was 0.8 eV off; those tests had no larger supercell, with which 21 acceptors' error fell from 0.22 to 0.16 eV."}, "notes": ["Aligned by the mean electrostatic potential, HSE06's valence-band top lies 0.71 eV below r²SCAN's, and its conduction-band bottom 0.25 eV above r²SCAN's, whose gap is 4.52 eV with the supercell's settings. The 4f electrons of Dy are held in the core, so any band edge, level or trapping that they would bring is left out. Unless it is said below, a deep level stays put while those edges move, so its depth changes by that edge's shift.", "Only the nearest neighbours are listed, so longer bonds may be left out. An element's sites are numbered in the order in which the structure lists them. HSE06 often makes so wide a gap too narrow, by a few tenths of an eV or, in the widest, by over 2 eV, so levels may lie further from one edge or both than is given, and one just inside the true gap may be missed. The edges' error also passes into the formation energies of charged states, and of those with a shallow or localised carrier.", "The remaining notes are on the crystal's structure and ground state.", "Dy is calculated as trivalent, with its 4f electrons held in the core, so their moment and levels are left out. Its PAW file is pslibrary's, regenerated with an added f projector that was set by agreement with VASP.", "The gap in r²SCAN is usually too narrow, but the 4f levels that are left out, above all Pr's and Tb's, can really lie inside a wide gap, and make the real one narrower still."], "caution": "Some of these results are doubtful; see the notes after them.", "structure": {"cell": {"a": 10.598}, "sites": [["Dy", "8a", 0, 0, 0], ["Dy", "24d", 0.2825, 0, 0.25], ["O", "48e", 0.0986, 0.141, 0.6295]], "relaxed_in": "r²SCAN", "starting_structure": "a calculated one from the Materials Project"}, "values": {"host_band_gap_eV": 5.48, "stable_charges": [0, -1], "further_charges_may_be_stable": true, "transition_levels": [{"charges": "0/-1", "above_valence_band_eV": 0.98, "below_conduction_band_eV": 4.51, "kind": "hole localised at the defect"}], "formation_energy_with_fermi_level_at_valence_band_top_eV": {"+1": 1.74, "0": 1.55, "-1": 2.53}, "formation_energy_with_fermi_level_in_mid_gap_eV": -0.21, "growth_for_these_energies": {"favours_the_defect": "most", "chemical_potentials_from_elements_at_0_K_eV": {"Ca": -5.34, "Dy": -8.13}, "in_equilibrium_with": ["O₂ gas at 1000 K and 1 bar", "solid CaO from the Materials Project"]}, "unpaired_electrons_outside_4f_shells": {"0": 1, "-1": 0}, "capture_of_a_carrier": {"charge_before": 0, "captures": "electron", "zero_phonon_line_eV": 4.51, "relaxation_energy_eV": 1.01, "mean_phonon_energy_meV": 46, "huang_rhys_factor": 22.2, "classical_barrier_to_nonradiative_capture_eV": 3.02, "emission_peak_if_radiative_eV": 3.49, "emission_width_at_300_K_eV": 0.6}}, "ground_state": {"method": "r²SCAN", "program": "our DFT code", "energy_above_hull_meV_per_atom": 0, "magnetic_order_without_4f_moments": "none"}, "notes_on_the_results": {"notes": ["Charges from +3 to −1 were calculated, in a supercell of 80 atoms whose images lie 10.6 Å apart. There, at one mean-value k-point, away from Γ, VASP relaxed 42 defect structures with PBEsol, and then, with r²SCAN, the best at each charge that the defect held. A relaxation stops, often at its first step in the second functional, once it is predicted to gain under 4 meV more in the first or 8 meV in the second, and that gain is counted. One that runs out of steps may have up to 50 meV left. The size correction (after Kumagai and Oba) uses a static permittivity of 12.8. Each of two sites of Dy had its own search through the charges. The numbers here are for the site Dy1, on which the defect costs least in r²SCAN, to within 0.05 eV, at a charge of 0.", "With r²SCAN, VASP also relaxed the states that are stable or nearly so in a larger supercell, of 160 atoms whose images lie 15.0 Å apart, and corrected them likewise. That changed their energies by +0.02 eV at +1, −0.01 eV at 0 with the hole trapped and 0.00 eV at −1. The results include those changes, while the structures, the relaxation that follows a capture and any other state's energy are the first cell's. Counting from the valence-band top, the first cell alone gave (0/−1) at 0.97 eV.", "At the level (0/−1) the hole is localised on a single O (one with 1 Ca and 3 Dy neighbours). Its energy is taken from the orbital that it empties, in the distorted cell with that orbital filled, since r²SCAN would spread it out, and moves with the valence-band top from r²SCAN to HSE06. It isn't known whether the defect can turn positive, since no starting structure put a second hole into the first one's distortion.", "At a charge of −1, it has 6 O at 2.37 Å, where Dy had 6 O at 2.28 Å. At a charge of 0 the defect has the localised hole. 65% of its orbital is on one O, with 8% on another O nearby. The first O's 3 bonds to Dy, of 2.21 to 2.30 Å, lengthen by between 0.08 and 0.17 Å, and its bond to Ca, of 2.36 Å, lengthens by 0.12 Å.", "At a charge of +1 it or the atoms near it can rearrange, but the best such structure that was found misses being stable by 0.19 eV where it comes nearest: it has 6 O at 2.22 to 2.40 Å, where Dy had 6 O at 2.28 Å, and lies 0.3 Å off the site, and one O atom has moved 0.8 Å off its site.", "At a charge of 0 the defect can capture an electron from the conduction-band bottom, which frees 4.51 eV. The atoms then move, by 2.9 amu^½ Å in mass-weighted distance, and give 1.01 eV to phonons, so the emission peaks at 3.49 eV. Of that relaxation, 0.32 eV is the correction for the cell's size, mostly for the ions' polarisation beyond it. The motion and its forces are only those within the cell. By the forces that set off that motion, the phonons' mean energy is 46 meV, and so the Huang–Rhys factor is 22. That makes the band 0.51 eV wide at half its height in the cold, and 0.60 eV at 300 K. The two states' parabolas cross 3.0 eV up, which is the classical barrier to capture without light. Any error in HSE06's gap passes into these energies. Stiff modes rule the phonons' mean energy, so the Huang–Rhys factor is a lower bound. In our tests in GaN, this method's emission peaks were 0.15 to 0.9 eV too low.", "The levels on the other site are only for information, and are from r²SCAN's energies in the first supercell, counted from HSE06's valence-band top. On Dy2 it costs 0.10 eV more in mid-gap, and has (+1/0) unsettled at 0.48 eV; (0/−1) at 1.00 eV.", "By this method a hole also traps itself in the perfect crystal, by 0.48 eV, so no more than the rest of its depth binds it to the defect.", "O₂ is taken as no richer than at 1000 K and 1 bar, and all else is at 0 K. With the Fermi level less than 2.95 eV below the conduction-band bottom its energy is below zero, so it would form until it had pushed the Fermi level back.", "The remaining notes are on the crystal's structure and ground state.", "Only estimates put some other structures of this formula higher, so one may still be lower. They rest partly on a stored DFT result in VASP's r²SCAN+rVV10, shifted by a fit to the scale of our DFT code's r²SCAN, and partly on a structure that a learned potential relaxed, and DFT didn't."]}, "run_times": {"this_property": ["Our DFT code, r²SCAN single point (40 atoms, 3×3×3 k-mesh): 10 s on 4 vCPUs (AMD EPYC).", "Our DFT code, HSE06 single point with band energies (40 atoms, 2×2×2 k-mesh, bands at 2 k-points): 2.6 min on 16 vCPUs (AMD EPYC).", "Our DFT code, r²SCAN single point with band energies (40 atoms, 32 k-points, bands at 4 k-points): 18 s on 4 vCPUs (AMD EPYC).", "Our DFT code, r²SCAN DFPT Γ-point phonons, permittivity and Born charges with their ground state (40 atoms, 3×3×3 k-mesh): 9.3 min on 16 vCPUs (AMD EPYC).", "pydefect, finite-size charge corrections, 57 runs: 2 to 4 s each on 4 vCPUs, summing to 2.4 min.", "Its runs, timed or not, include those on the perfect crystal, and any on an element, but not those behind its hull of competing phases."]}}